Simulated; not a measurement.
{"formula": "SrAgP", "space_group": "P6_3/mmc", "property": "surface energy and band edges", "of": {"face": "(1 0 -1 1)", "termination": "half a plane of Sr, with Ag at 0.29 Å beneath it as cut"}, "method": {"name": "r²SCAN on a slab, with HSE06 for the band edges that are marked so", "program": "dft", "known_error": "In our tests on ten faces, ionisation energies were on average 0.4 eV off in HSE06 and 0.8 in r²SCAN, and up to 1.1 and 1.7 too low (MgO), and seven faces' affinities 0.3 and 0.4 eV off on average, and up to 0.9 and 1.2; the surface energy is untested."}, "notes": ["Those differ slightly, which adds to the error of any difference between the runs, and can by itself fail a check.", "The band edges are the crystal's own, and leave out the face's states in the gap.", "The cut leaves half of one plane on each side, and a face that ends in a whole plane can have very different values.", "The slab is bare and stoichiometric. A learned potential (PET-OMat) chose its cut and starting positions, from which r²SCAN relaxed it, with its middle held. A reconstruction may have been missed."], "structure": {"cell": {"a": 4.407, "c": 8.321}, "sites": [["Sr", "2a", 0, 0, 0], ["Ag", "2c", "1/3", "2/3", 0.25], ["P", "2d", "1/3", "2/3", 0.75]], "relaxed_in": "r²SCAN", "starting_structure": "a measured one from the Crystallography Open Database", "slab": {"atoms": 84, "thickness_A": 24.3, "surface_cell": {"a": 8.81, "b": 9.42, "gamma": 76.5}}}, "values": {"surface_energy_J_per_m2": 0.85, "ionisation_energy_eV": 2.29, "electron_affinity_eV": 1.7, "ionisation_energy_hse06_eV": 2.41, "electron_affinity_hse06_eV": 1.52, "gap_at_face_eV": 0.44, "empty_surface_states_below_conduction_bottom_eV": 0.15, "tensile_surface_stress_averaged_over_directions_N_per_m": 0.0, "outer_atoms_move_out_from_slab_middle_A": {"Sr": -0.4}}, "ground_state": {"method": "r²SCAN", "program": "dft", "energy_above_hull_meV_per_atom": 0, "magnetic_order": "none"}, "notes_on_the_results": {"notes": ["The cut breaks 12.4 Sr–P (3.29 Å) and 5.0 Ag–P (2.54 Å) bonds per nm², besides 17.3 Sr–Ag (3.29 Å) contacts, for the two new faces together.", "The remaining notes are on the crystal's structure and ground state.", "At its size, the gap in r²SCAN is typically 20 to 40% too narrow, by our tests, and can be under half the real one."]}, "run_times": {"this_property": ["The learned potential PET-OMat, first guess at the structure, which DFT may not use (6 atoms): 21 s on 4 vCPUs (AMD EPYC).", "The learned potential PET-OMat, screening and relaxations of candidate slabs, 3 runs (at most 128 atoms): from 26 s (1 face) to 3.5 min (13 faces) on 16 vCPUs (AMD EPYC), summing to 5.0 min.", "r²SCAN relaxation in a fixed cell, 7 runs (cell with vacuum): from 19 s (24 atoms, 15 k-points, 5 steps) to 90 s (84 atoms, 9 k-points, 4 steps) on 16 vCPUs (AMD EPYC), summing to 5.5 min.", "r²SCAN single point, 6 runs: from 15 s (30 atoms, 21 k-points, cell with vacuum) to 76 s (84 atoms, 12 k-points, cell with vacuum) on 16 vCPUs (AMD EPYC), summing to 3.6 min.", "r²SCAN single point, 4 runs: from 15 s (6 atoms, 252 k-points) to 39 s (30 atoms, 8 k-points, cell with vacuum) on 4 vCPUs (AMD EPYC), summing to 95 s.", "r²SCAN single point with band energies, 2 runs (cell with vacuum): 51 s (42 atoms, 21 k-points, bands at 21 k-points) and 2.7 min (84 atoms, 12 k-points, bands at 17 k-points) on 16 vCPUs (AMD EPYC).", "r²SCAN single point with band energies, 2 runs (6 atoms, bands at 1 k-point): 7 s (144 k-points) and 7 s (196 k-points) on 4 vCPUs (AMD EPYC).", "HSE06 single point with band energies (6 atoms, 144 k-points, bands at 1 k-point): 11 s on 16 vCPUs (AMD EPYC).", "HSE06 single point, 2 runs (cell with vacuum): 7.4 min (24 atoms, 15 k-points) and 21 min (30 atoms, 8 k-points) on 16 vCPUs (AMD EPYC).", "HSE06 single point (60 atoms, 4 k-points, cell with vacuum): 87 min on 32 vCPUs (AMD EPYC).", "r²SCAN single point, 2 runs (cell with vacuum): 31 s (24 atoms, 28 k-points) and 2.1 min (36 atoms, 104 k-points) on 16 vCPUs (AMD EPYC).", "r²SCAN single point (24 atoms, 15 k-points, cell with vacuum): 44 s on 4 vCPUs (AMD EPYC).", "Together these used 60 vCPU-hours.", "These runs were for 3 cuts of its faces together."]}}